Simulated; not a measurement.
{"formula": "Sr2Bi2O2Se3", "space_group": "C2/m", "property": "band gap under pressure", "method": {"name": "r²SCAN, from cells of slightly less and more volume with the shape and atoms relaxed, at 0 K", "program": "dft", "known_error": "In our tests of r²SCAN on nine mostly stiff crystals without moments, the gap's dE/d ln V was on average 1.0 eV from the measured one and its dE/dP 7 meV per GPa, though a soft crystal's error per GPa can be many times that."}, "notes": ["The slopes leave out spin–orbit coupling, which can change them.", "The remaining notes are on the crystal's structure and ground state.", "Without spin–orbit coupling, the gap in r²SCAN of a compound of Pb, Bi or Po can be far wider than the real one, as it is in PbTe and Bi₂Te₃.", "With spin–orbit coupling a gap in r²SCAN is usually too narrow, so it needn't be nearer the real one than the gap without."], "caution": "Some of these results are doubtful; see the notes after them.", "structure": {"cell": {"a": 13.566, "b": 4.101, "c": 9.581, "beta": 123.17}, "sites": [["Sr", "4i", 0.1069, 0, 0.3977], ["Bi", "4i", 0.3086, 0, 0.8624], ["O", "4i", 0.3126, 0, 0.6479], ["Se", "2a", 0, 0, 0], ["Se", "4i", 0.3714, 0, 0.2858]], "relaxed_in": "r²SCAN", "starting_structure": "a measured one from the Crystallography Open Database"}, "values": {"gap_slope_with_pressure_meV_per_GPa": -41.0, "gap_slope_with_log_volume_eV": 1.71, "least_direct_gap_slope_with_log_volume_eV": 0.64, "hydrostatic_bulk_modulus_GPa": 41.7}, "ground_state": {"method": "r²SCAN", "program": "dft", "energy_above_hull_meV_per_atom": 0, "band_gap_eV": 1.48, "band_gap_with_spin_orbit_eV": 1.03, "magnetic_order": "none"}, "notes_on_the_results": {"notes": ["With 2% less and more volume (steps of 0.02 in ln V), and the shape and atoms relaxed, the pressure changes by +0.89 and −0.78 GPa, which is a bulk modulus of 41.7 GPa. Each 1% of volume changes a by 0.42%, b by 0.23% and c by 0.47%, and the angles too.", "The r²SCAN gap changes by −37 meV when squeezed and by +31 meV when stretched, so dE/d ln V is 1.71 eV and dE/dP is −41.0 meV per GPa.", "The least direct gap changes by −15 meV when squeezed and by +11 meV when stretched, so its dE/d ln V is 0.64 eV and its dE/dP is −15.4 meV per GPa.", "A slope of under 1 eV in the volume is within the method's error, so even its sign is unsure.", "The remaining notes are on the crystal's structure and ground state.", "The crystal's relaxation began in space group P2_1/c with 18 atoms in the primitive cell, and ended within 0.03 Å of the higher symmetry of space group C2/m."]}, "run_times": {"this_property": ["r²SCAN relaxation in a fixed cell, 7 runs (9 atoms, 200 k-points): from 7 s (1 step) to 21 s (6 steps) on 16 vCPUs (AMD EPYC), summing to 1.8 min.", "r²SCAN single point with band energies, 3 runs (9 atoms, 48 k-points, bands at 61 k-points): 19 to 21 s each on 4 vCPUs (AMD EPYC), summing to 60 s.", "Together these used 32 vCPU-minutes."]}}